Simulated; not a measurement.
{"formula": "Ca2GeS4", "space_group": "Pnma", "property": "effective masses", "method": {"name": "r²SCAN+rVV10 without spin–orbit coupling or phonons, as the bare bands' conductivity masses, averaged over each edge's carriers at 300 K", "program": "The DFT code and BoltzTraP2 26.3.1", "known_error": "In our tests against HSE06 with spin–orbit coupling, r²SCAN's mean masses were 8% off for the electrons of 12 semiconductors and 13% off for the holes of nine, which were mostly too light."}, "notes": ["A carrier's mass is the harmonic mean over directions.", "The distance to the next band is the least at one k-point, among the states within 0.1 eV of the edge.", "Coordinates of k are in the reciprocal axes of the conventional cell.", "The remaining notes are on the crystal's structure and ground state.", "The gap in r²SCAN+rVV10 is typically 20 to 30% too narrow, by our tests."], "caution": "Some of these results are doubtful; see the notes after them.", "values": {"electron_mass_mₑ": 1.1, "electron_masses_by_direction_mₑ": {"along b": 0.69, "along c": 0.94, "along a": 5.4}, "electron_density_of_states_mass_mₑ": 2.2, "effective_density_of_conduction_states_at_300_K_per_cm3": 8.3e+19, "conduction_bottom_at": "near k = (0, 0, 0.43)", "distance_to_the_next_conduction_band_eV": 0.0, "hole_mass_mₑ": 2.0, "hole_masses_by_direction_mₑ": {"along b": 1.0, "along c": 3.3, "along a": 4.6}, "hole_density_of_states_mass_mₑ": 4.7, "effective_density_of_valence_states_at_300_K_per_cm3": 2.6e+20, "valence_top_at": "near k = (0, 0, 0.43)", "distance_to_the_next_valence_band_eV": 0.0}, "structure": {"cell": {"a": 13.603, "b": 8.171, "c": 6.305}, "sites": [["Ca", "4a", 0, 0, 0], ["Ca", "4c", 0.2268, 0.25, 0.4825], ["Ge", "4c", 0.4069, 0.25, 0.9074], ["S", "4c", 0.0582, 0.25, 0.7296], ["S", "4c", 0.4076, 0.25, 0.2554], ["S", "8d", 0.169, 0.5368, 0.2601]], "relaxed_in": "r²SCAN+rVV10", "starting_structure": "a calculated one from the Materials Project"}, "ground_state": {"method": "r²SCAN+rVV10", "program": "dft", "energy_above_hull_meV_per_atom": 0, "magnetic_order": "none"}, "notes_on_the_results": {"notes": ["HSE06 puts the valence top at Γ, so the holes' masses may differ from these.", "With spin–orbit coupling the valence top is at Γ, so the holes' masses may differ from these.", "The remaining notes are on the crystal's structure and ground state.", "Learned potentials relaxed some other structures of this formula and put them higher, and DFT didn't calculate them, so one may still be lower."]}, "run_times": {"this_property": ["r²SCAN+rVV10 single point with band energies, 6 runs (28 atoms, 18 k-points): from 10 s (bands at 24 k-points) to 66 s (bands at 320 k-points) on 16 vCPUs (AMD EPYC), summing to 4.6 min.", "r²SCAN+rVV10 single point with band energies (28 atoms, 18 k-points, bands at 2 k-points): 20 s on 4 vCPUs (AMD EPYC).", "BoltzTraP2, band interpolation and Boltzmann transport (28 atoms, 15 bands, 572 irreducible k-points): 17 s on 4 vCPUs (AMD EPYC).", "Together these used 76 vCPU-minutes."]}}